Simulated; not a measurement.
{"formula": "BaSrAg2Te2F2", "space_group": "P4mm", "property": "point defect", "of": {"defect": "Ba on Sr's site"}, "method": {"name": "HSE06 supercell at one k-point, with the atoms held where r²SCAN left them after a search in PBEsol, and corrected for its size", "program": "VASP 6.6.1, with our DFT code for the band gap and the permittivities, and pydefect 0.10.1 for the correction"}, "notes": ["Charges from +2 to −2 were calculated, in a supercell of 48 atoms whose images lie 9.9 Å apart. There, at one mean-value k-point, away from Γ, VASP relaxed 15 defect structures with PBEsol, and then, with r²SCAN, the best at each charge that the defect held. A relaxation stops, often at its first step in the second functional, once it is predicted to gain under 4 meV more in the first or 8 meV in the second, and that gain is counted. One that runs out of steps may have up to 50 meV left. The size correction (after Kumagai and Oba) uses a static permittivity of 13.2 to 13.9 by axis.", "An electron that might trap itself beside it wasn't sought. Only the nearest neighbours are listed, so longer bonds may be left out.", "The remaining notes are on the crystal's structure and ground state.", "r²SCAN puts Cu's and Ag's filled d levels too high, so such a compound's gap is typically 0.6 to 1.1 eV too narrow, and can close.", "With spin–orbit coupling a gap in r²SCAN is usually too narrow, so it needn't be nearer the real one than the gap without."], "structure": {"cell": {"a": 4.439, "c": 9.715}, "sites": [["Ag", "2c", 0.5, 0, 0], ["Ba", "1a", 0, 0, 0.3634], ["Sr", "1b", 0.5, 0.5, 0.6436], ["Te", "1a", 0, 0, 0.8091], ["Te", "1b", 0.5, 0.5, 0.1925], ["F", "2c", 0.5, 0, 0.5159]], "relaxed_in": "r²SCAN", "starting_structure": "a calculated one from the Open Quantum Materials Database"}, "values": {"host_band_gap_eV": 2.29, "stable_charges": [0], "transition_levels": []}, "ground_state": {"method": "r²SCAN", "program": "our DFT code", "energy_above_hull_meV_per_atom": 7, "magnetic_order": "none"}, "notes_on_the_results": {"notes": ["VASP then ran HSE06 on two of the defect's structures and on the perfect cell, with the atoms held. Those are the states that were stable in r²SCAN or might become so, and the hybrid hasn't tested any other charge. The valence-band top is the perfect cell's highest level, moved by r²SCAN's step from its k-point to the true top, and the gap of 2.3 eV is HSE06's by our DFT code. These values leave out spin–orbit coupling, which narrows the ground state's gap by 0.20 eV.", "The defect is neutral at every Fermi level, with no level found in the gap. No positive state was found to be stable in the gap. No negative state was found to be stable in the gap.", "Counting from the valence-band top, the study from r²SCAN's energies, in the same gap, has no level in the gap.", "At a charge of 0, it has 4 F at 2.72 Å and 4 Te at 3.53 Å, where Sr had 4 F at 2.54 Å and 4 Te at 3.53 Å."], "on_the_method": {"known_error": "This sort of defect wasn't checked systematically, but donors' levels deeper than 0.1 eV were 0.3 eV from measured ones on average, and anion vacancies' 0.5 eV."}}, "run_times": {"this_property": ["Our DFT code, r²SCAN single point (8 atoms, 75 k-points): 8 s on 4 vCPUs (AMD EPYC).", "Our DFT code, HSE06 single point with band energies (8 atoms, 75 k-points, bands at 1 k-point): 39 s on 16 vCPUs (AMD EPYC).", "Our DFT code, r²SCAN single point with band energies (8 atoms, 147 k-points, bands at 4 k-points): 11 s on 4 vCPUs (AMD EPYC).", "Our DFT code, r²SCAN DFPT Γ-point phonons, permittivity and Born charges with their ground state (8 atoms, 72 k-points, 200-point k-mesh for the density and further k-points of its own for the field's response): 34 s on 16 vCPUs (AMD EPYC).", "pydefect, finite-size charge corrections, 15 runs: 2 to 3 s each on 4 vCPUs, summing to 34 s.", "Its runs, timed or not, include those on the perfect crystal, and the semilocal search for the defect's structures."]}}